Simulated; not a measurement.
{"formula": "Hf3CN2", "space_group": "Immm", "property": "plasma frequency and Fermi velocity", "method": {"name": "r²SCAN", "program": "The DFT code and BoltzTraP2 26.3.1", "known_error": "In our tests on 28 metals, its plasma frequencies missed the measured ones by 13% in the median and were mostly too high, most of all in the magnets Fe and FeSn, at 1.7 and 2.6 times the measured."}, "notes": ["BoltzTraP2 interpolated the bands from 454 irreducible k-points. The sums over the Fermi surface are at 300 K, without spin–orbit coupling. The plasma frequency is Drude's, unscreened. All electrons are taken to have one mean free path λ, which isn't calculated. Correlations that make electrons heavier are left out."], "values": {"plasma_frequency_eV": 7.11, "rms_fermi_velocity_1e5_m_per_s": 9.72, "resistivity_times_mean_free_path_1e-16_ohm_m2": 9.8, "lowest_plasma_frequency_eV": 6.16, "highest_plasma_frequency_eV": 7.92, "resistivity_times_mean_free_path_along_best_axis_1e-16_ohm_m2": 8.36, "resistivity_times_mean_free_path_along_worst_axis_1e-16_ohm_m2": 12.0}, "structure": {"cell": {"a": 3.228, "b": 4.558, "c": 9.705}, "sites": [["Hf", "2a", 0, 0, 0], ["Hf", "4i", 0, 0, 0.3368], ["C", "2d", 0.5, 0, 0.5], ["N", "4j", 0.5, 0, 0.166]], "relaxed_in": "r²SCAN", "starting_structure": "a calculated one from the Alexandria database"}, "ground_state": {"method": "r²SCAN", "program": "dft", "energy_above_hull_meV_per_atom": 2, "magnetic_order": "none"}, "notes_on_the_results": {"notes": ["The plasma frequency is 7.92 eV along b, 7.15 along a and 6.16 along c, with a root mean square of 7.11.", "The resistivity times λ is 8.36 × 10⁻¹⁶ Ω m² along b, 9.71 along a and 12.0 along c, with a harmonic mean of 9.80."]}, "run_times": {"this_property": ["r²SCAN single point with band energies, 3 runs (6 atoms, 576 k-points): from 11 s (bands at 454 k-points) to 28 s (bands at 320 k-points) on 4 vCPUs, summing to 53 s.", "BoltzTraP2, band interpolation and Boltzmann transport, 2 runs (6 atoms, 4 bands): 9 s (188 irreducible k-points) and 12 s (454 irreducible k-points) on 4 vCPUs (Intel Xeon).", "Together these used 4.9 vCPU-minutes."]}}